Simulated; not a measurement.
{"formula": "CaNi7O12", "space_group": "Im-3", "property": "lattice thermal conductivity", "of": {"temperature_K": 300}, "method": {"name": "harmonic phonons by finite displacements in r²SCAN+U", "program": "Our DFT code for the forces and phonopy 4.13 for the interpolation, with our own scripts for the force constants and sums", "known_error": "In our tests of r²SCAN, 11 of 136 crystals with a measured structure had an imaginary mode, and in 7 crystals whose lowest mode was at 20i to 73i cm⁻¹, VASP's lay within 9 cm⁻¹ of it."}, "notes": ["The electrons are smeared by 0.15 eV, which weakens any anomaly that comes from the Fermi surface.", "r²SCAN can invent an imaginary mode in a magnetic metal: in our test it gave a stable ferromagnet (hcp Co) a large one, in two programs.", "The k-points can move a metal's low modes far: in our tests a denser mesh raised one by half in one metal, and made a large imaginary one real in another.", "The spectrum is that of this magnetic state, and weak moments that the real metal lacks could hide an instability.", "The remaining notes are on the crystal's structure and ground state.", "r²SCAN+U can choose the wrong magnetic order, or give one to a crystal that really has none."], "caution": "Some of these results are doubtful; see the notes after them.", "values": {"conductivity_W_per_m_K": null}, "structure": {"cell": {"a": 7.161}, "sites": [["Ca", "2a", 0, 0, 0], ["Ni", "6b", 0, 0.5, 0.5], ["Ni", "8c", 0.25, 0.25, 0.25], ["O", "24g", 0, 0.1789, 0.3116]], "relaxed_in": "r²SCAN+U (U = 2.4 eV on Ni)", "starting_structure": "a calculated one from the Open Quantum Materials Database"}, "ground_state": {"method": "r²SCAN+U", "program": "our DFT code", "energy_above_hull_meV_per_atom": 72, "magnetic_order": "ferromagnetic"}, "notes_on_the_results": {"notes": ["No conductivity was calculated, since the Boltzmann equation needs every phonon to be real.", "The imaginary modes weren't calculated again with more k-points, although too few can make one where the bands are steep.", "There are imaginary modes at 3 of the 3 wavevectors that were calculated. The lowest calculated mode is 90i cm⁻¹ at N. It has 90% of its kinetic energy on O, and moves the atoms mostly across the wavevector. O moves furthest. So the crystal, as calculated, would distort at 0 K, unless zero-point motion prevents it. Heat can make such a structure stable, which harmonic phonons can't show.", "The remaining notes are on the crystal's structure and ground state.", "The Ni ions lie on a symmetry axis and, by a rough count from the net moment, may have their d level partly filled, and no run started from a Jahn–Teller distortion that alternates from ion to ion. So r²SCAN+U could have missed a gap that needs such a distortion, or an order of the orbitals or charges.", "The crystal comes out as a metal with its U, which suits insulators: a U favours moments, and an order of charges or orbitals that would open a gap can be missed."]}, "run_times": {"this_property": ["Our DFT code, r²SCAN+U single point (20 atoms, 6×6×6 k-mesh, spin-polarised): 25 s on 4 vCPUs (AMD EPYC).", "Our DFT code, r²SCAN+U single point, 29 runs (spin-polarised): from 42 s (20 atoms, 6×6×6 k-mesh) to 2.9 min (40 atoms, 108 k-points) on 16 vCPUs (AMD EPYC), summing to 58 min.", "phonopy, phonon spectrum and thermal properties from given force constants (20 atoms): 1 s on 4 vCPUs (AMD EPYC).", "phonopy, phonon density of states from given force constants (20 atoms): 1 s on 4 vCPUs (AMD EPYC).", "Together these used 16 vCPU-hours."]}}